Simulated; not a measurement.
{"formula": "Sc2Co3Zn", "space_group": "P6_3/mmc", "property": "magnetic ground state among collinear orders", "method": {"name": "r²SCAN", "program": "dft", "known_error": "On metals of V to Ni other than oxides and halides in our tests, it told rightly whether a magnet has a net moment or is an antiferromagnet in 82 of 96, made strong magnets' net moments 14% too large on average, and gave moments to 13 of 22 that have no magnetic order. Its competing phases and elements may have used any of our builds. Put on one zero, their energies agreed within 0.13 meV per atom in nine of ten, but about one magnetic run in fifty ended in another state."}, "notes": ["The moments are spins alone, and a site's is that within a sphere whose radius is about 0.4 of its atom's shortest bond.", "The polarisation is averaged over about 0.1 eV.", "Moments that are too large can reverse the polarisation's sign, as they do in iron.", "In our tests r²SCAN made most magnetic metals' net moments too large, a few by over half. A weak moment can be several times too large, and even a large one may not be real."], "caution": "Some of these results are doubtful; see the notes after them.", "values": {"magnetic_order": "ferromagnetic", "kind_of_order_is_decided_in_this_method": true, "net_moment_μB_per_formula_unit": 3.65, "magnetisation_T": 0.49, "site_moments_μB": {"Sc": -0.28, "Co": 1.65}, "spin_polarisation_at_fermi_level_percent": 2, "list_of_orders": [{"order": "parallel spins", "energy_meV_per_magnetic_atom": 0}, {"order": "spins opposed in none of the Co–Co pairs at 2.39 Å, none at 2.52 Å and half at 4.39 Å", "energy_meV_per_magnetic_atom": 17.4}, {"order": "spins opposed in none of the Co–Co pairs at 2.39 Å, none at 2.52 Å and all at 4.39 Å", "energy_meV_per_magnetic_atom": 25}, {"order": "spins opposed in none of the Co–Co pairs at 2.39 Å, 2/3 at 2.52 Å and 2/3 at 4.39 Å", "energy_meV_per_magnetic_atom": 104}]}, "structure": {"cell": {"a": 4.903, "c": 8.301}, "sites": [["Sc", "4f", "1/3", "2/3", 0.0708], ["Co", "6h", 0.8289, 0.6578, 0.25], ["Zn", "2a", 0, 0, 0]], "relaxed_in": "r²SCAN", "starting_structure": "a calculated one from the Alexandria database"}, "ground_state": {"method": "r²SCAN", "program": "dft", "energy_above_hull_meV_per_atom": 0}, "notes_on_the_results": {"notes": ["By their coarse meshes of k-points, the list's energies can be several meV off.", "The opposed moments on Sc are too small to count in the order's name, and over 0.5 μB they would make it ferrimagnetic.", "This is the lowest state found from ten collinear starts. The list's distances and energies, per Co, are from rougher runs with fewer k-points, on the structure relaxed from parallel spins. With the two compared states relaxed and with the full k-points, the best other state lies 16.3 meV per Co higher. The list leaves out further states, from +115 up."]}}